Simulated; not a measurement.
{"formula": "SrCl2", "space_group": "Fm-3m", "property": "orbital make-up of the electronic states", "method": {"name": "r²SCAN+rVV10, with Löwdin's projections of the states", "program": "our DFT code", "known_error": "In our tests on 61 crystals, our DFT code and VASP agreed within 0.05 eV on a centre and 1 point on a share nine times in ten, but another choice of orbitals often changes a share by 10 to 60% of itself, and typically moves a centre by 0.1 eV, or by 0.3 for an early metal's d and 0.7 for a metal's p."}, "notes": ["Our DFT code projects the states on free atoms' orbitals, made orthogonal by Löwdin's method, and our own script averages over energy, so counts and shares are approximate.", "A shell's centre is the mean energy of the middle 80% of its filled states, over all its element's atoms, and its marks are the means around their 10% and 90% points. Its count includes its share of the bonds, so a formally empty shell has one too.", "Energies are from the valence-band top, and states are counted down to −17 eV. A shell may have gaps between its marks, so its centre is a mean and needn't be a level. Weight in a distant band can pull a mark far out, and the centre too.", "The shares of the highest filled and the lowest empty state are means over any states that are degenerate with them. Those within 0.3 eV can differ, since a flatter band nearby can outweigh that state.", "The rest of the states lies in shells that aren't named, such as most elements' outer s, or in no orbital, as between the atoms. At the lowest empty state it is so large that the named shells are a poor description. Most metals' empty p shells aren't projected on, so their neighbours' counts and shares take in part of that weight.", "The empty d shell of Sr is projected on for the shares, and not for the counts.", "The d shell of Sr is wide enough to take in part of the neighbours' states, so its weight in the filled states can be too high.", "The remaining notes are on the crystal's structure and ground state.", "A real form can lie above another if it is made at high pressure or temperature. DFT can also misrank two forms, as r²SCAN puts rutile above anatase, and hcp Co above bcc.", "The gap of a halide in r²SCAN+rVV10 is typically 25 to 35% too narrow, by our tests."], "caution": "The crystal's structure or ground state is in some doubt; see the notes after the results.", "values": {"filled_shells": {"Cl 3p": {"electrons_per_atom": 5.8, "centre_eV": -1.31, "lower_mark_eV": -2.2, "upper_mark_eV": -0.4}}, "shares_within_0.3_eV_of_the_valence_band_top_percent": {"Cl 3p": 98, "Sr 4d": 2, "the rest": 1}, "shares_within_0.3_eV_of_the_conduction_band_bottom_percent": {"Sr 4d": 65, "Cl 3p": 6, "the rest": 29}, "shares_of_the_highest_filled_state_percent": {"Cl 3p": 100}, "shares_of_the_lowest_empty_state_percent": {"the rest": 100}}, "structure": {"cell": {"a": 6.951}, "sites": [["Sr", "4a", 0, 0, 0], ["Cl", "8c", 0.25, 0.25, 0.25]], "relaxed_in": "r²SCAN+rVV10", "starting_structure": "a measured one from the Crystallography Open Database"}, "ground_state": {"method": "r²SCAN+rVV10", "program": "our DFT code", "energy_above_hull_meV_per_atom": 9, "magnetic_order": "none"}, "notes_on_the_results": {"notes": ["The remaining notes are on the crystal's structure and ground state.", "The crystal lies 9 meV per atom above another structure of this formula, one built by analogy with a form of EuCl₂, in space group Pnma."]}, "run_times": {"this_property": ["Our DFT code, r²SCAN+rVV10 single point with density of states, 2 runs (3 atoms, 6×6×6 k-mesh, 14×14×14 k-mesh for the density of states): 6 to 11 s each on 4 vCPUs (AMD EPYC).", "Of these, the runs added for the analysis of the shells (methods run: r²SCAN+rVV10) used 44 vCPU-seconds.", "Of these, the runs added for the analysis of the band edges (methods run: r²SCAN+rVV10) used 24 vCPU-seconds.", "A calculation may also rest on runs that weren't added for it."]}}